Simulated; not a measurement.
{"formula": "PdAlCrO6", "space_group": "P4_2nm", "property": "relaxed structure and formation energy", "method": {"name": "r²SCAN", "program": "dft", "known_error": "On oxides and halides in our tests, it missed measured formation enthalpies by 0.07 eV per atom and volumes by 1% on average. Its competing phases and elements may have used any of our builds. Put on one zero, their energies agreed within 0.13 meV per atom in nine of ten, but about one magnetic run in fifty ended in another state."}, "notes": ["A learned potential took the relaxation's first steps, and DFT finished it. No distortion of lower symmetry was looked for, except any that an order of spins or orbitals brings, so the crystal may be unstable against one.", "The hull is built from a list of measured and predicted phases of these elements, in the same method. Most of those were relaxed by a learned potential and then loosely by DFT, which in a few left the potential's cell as it was.", "In our tests the cohesive energies of 22 transition metals missed by 0.4 eV per atom on average, and a compound carries its elements' errors in proportion.", "A label such as O1 counts that element's sites, in the structure's order.", "Our list of phases has no other structure of this formula, so none was compared.", "r²SCAN can choose the wrong magnetic order, or give one to a crystal that really has none."], "caution": "Some of these results are doubtful; see the notes after them.", "structure": {"cell": {"a": 4.425, "c": 8.781}, "sites": [["Pd", "2a", 0, 0, 0], ["Al", "2a", 0, 0, 0.3319], ["Cr", "2a", 0, 0, 0.6645], ["O", "4c", 0.1863, 0.1863, 0.5001], ["O", "4c", 0.2014, 0.2014, 0.1737], ["O", "4c", 0.1974, 0.1974, 0.8233]], "relaxed_in": "r²SCAN", "before_relaxation": {"source": "a calculated one from the Alexandria database", "space_group": "P4_2nm", "cell": {"a": 4.495, "c": 8.966}, "sites": [["Pd", "2a", 0, 0, 0], ["Al", "2a", 0, 0, 0.3328], ["Cr", "2a", 0, 0, 0.6656], ["O", "4c", 0.1877, 0.1877, 0.4978], ["O", "4c", 0.1985, 0.1985, 0.1743], ["O", "4c", 0.2003, 0.2003, 0.8263]]}}, "values": {"formation_energy_eV_per_atom": -1.761, "energy_above_hull_meV_per_atom": 51, "cohesive_energy_eV_per_atom": 4.9, "band_gap_eV": 0.11, "gap_is_direct": true, "least_direct_gap_eV": 0.11, "density_g_per_cm3": 5.44, "volume_Å3_per_atom": 9.55, "magnetic_order": "antiferromagnetic", "kind_of_order_is_decided_in_this_method": true, "net_moment_μB_per_formula_unit": 0.0, "dimensions_of_bonding": 3, "is_polar": true, "nearest_neighbours_Å": {"Cr–O": 1.86, "Al–O": 1.88, "Pd–O": 1.96}, "neighbours": {"Pd": "6 O (2 at 1.96 and 4 at 1.98 Å) [PdO₆ octahedron, angles 77 to 102°]", "Al": "6 O (4 at 1.88 and 2 at 1.89 Å) [AlO₆ octahedron, angles 77 to 100°]", "Cr": "6 O (4 at 1.86 and 2 at 1.87 Å) [CrO₆ octahedron, angles 78 to 100°]", "O1": "1 Cr at 1.86 Å, 1 Al at 1.88 Å and 1 Pd at 1.96 Å", "O2": "1 Cr at 1.87 Å, 1 Al at 1.88 Å and 1 Pd at 1.98 Å", "O3": "1 Cr at 1.86 Å, 1 Al at 1.89 Å and 1 Pd at 1.98 Å"}, "shortest_distances_of_other_pairs_Å": {"Pd–Al": 2.91, "Al–Cr": 2.92, "Pd–Cr": 2.95}, "lowest_mixture_of_other_formulas": [{"formula": "Cr5O12", "space_group": "Pbcn", "share_of_atoms": 0.378, "formation_energy_eV_per_atom": -1.969, "structure_is_from": "the Materials Project"}, {"formula": "PdO2", "space_group": "Pnnm", "share_of_atoms": 0.333, "formation_energy_eV_per_atom": -0.449, "structure_is_by_analogy": true}, {"formula": "Al2O3", "space_group": "R-3c", "share_of_atoms": 0.278, "formation_energy_eV_per_atom": -3.308, "structure_is_from": "the Materials Project"}, {"formula": "O2", "space_group": "C2/m", "share_of_atoms": 0.011, "formation_energy_eV_per_atom": -0.028, "structure_is_from": "the Materials Project"}], "energy_above_that_mixture_meV_per_atom": 51}, "notes_on_the_results": {"notes": ["Through its 6 O, Pd shares edges with 1 Al and 1 Cr, and corners with 4 Al and 4 Cr. Through its 6 O, Al shares edges with 1 Pd and 1 Cr, and corners with 4 Pd and 4 Cr. Through its 6 O, Cr shares edges with 1 Pd and 1 Al, and corners with 4 Pd and 4 Al.", "The formation energy is relative to fcc Pd (ferromagnetic in r²SCAN, unlike the real metal; the moments lower that metal by about 10 meV per Pd atom), fcc Al, antiferromagnetic bcc Cr and O₂ molecules.", "The band gap is direct, at M.", "Without a U, the gap in r²SCAN of a compound with moments on an open d shell can be several times too narrow."]}, "run_times": {"relaxation_and_ground_state": ["The learned potential PET-OMat, first guess at the structure, which DFT may not use (18 atoms): 14 s on 4 vCPUs (AMD EPYC).", "r²SCAN single point, 9 runs (18 atoms): from 14 s (192 k-points, light settings) to 27 s (256 k-points, spin-polarised, light settings) on 4 vCPUs (AMD EPYC), summing to 3.3 min.", "r²SCAN single point, 14 runs (spin-polarised): from 11 s (18 atoms, 192 k-points, light settings) to 47 s (36 atoms, 256 k-points) on 16 vCPUs, summing to 4.8 min.", "r²SCAN relaxation, 2 runs (spin-polarised): 21 s (18 atoms, 216 k-points, 7 steps) and 30 s (36 atoms, 60 k-points, 5 steps) on 16 vCPUs (AMD EPYC).", "r²SCAN single point with band energies, 4 runs (18 atoms, 512 k-points, spin-polarised): from 23 s (bands at 8 k-points) to 30 s (bands at 145 k-points) on 16 vCPUs (AMD EPYC), summing to 1.8 min.", "Together these used 2.2 vCPU-hours."]}}